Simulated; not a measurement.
{"fragment": "Ta(CH3)NCl2", "formula": "TaCH3NCl2", "face": "ε-TaN(10-11)", "about": "Part of a network of reactions for the thermal atomic layer deposition of TaN on itself. The slab was cut from the crystal at rev-vdW-DF2's lattice (a = 5.210, c = 2.913 Å), and is 9.2 Å thick, with its lowest 58% of atoms held and N outermost. In rev-vdW-DF2 it had the lowest surface energy of 12 endings with the film's own formula, of 4 low-index faces that aren't polar, each in its smallest cell. In rev-vdW-DF2's tests of this slab with Cl, CO and an adatom, a finer k-mesh than the energies' moved an energy of adsorption by up to 0.02 eV (0.7%), a wider cell (where the site was the same) by 0.006 eV (0.3%), and more held layers by 0.03 eV (1.1%), where the percentages are of those energies' mean size. Vibrations are taken on a rigid slab, so by the reduced mass the stretch of a bond to one of its N, other than H's, can be a quarter or more too low. The film is taken to be this form of the crystal, though it may grow in another, or be amorphous.", "method": "Plane-wave PAW DFT. rev-vdW-DF2 made the structures and vibrations, from starts that learned potentials proposed, and r²SCAN+rVV10, optB88-vdW and RPBE are single points on those structures. optB88-vdW is close kin to rev-vdW-DF2, so their agreement shows little, and RPBE has no dispersion, so it binds large fragments too weakly. A star marks what is adsorbed. Each fragment is alone in its cell on a clean face, where a film that grows is crowded and rough. Energies are electronic, with no zero-point energy unless they say so. The slab is Ta48N48, with its lowest 56 atoms held, in a cell of 1.12 nm² by 27.5 Å, with a dipole correction. Its k-mesh is 2×2 shifted for structures and 3×3 shifted for energies, which are extrapolated from a Gaussian smearing of 0.2 eV. Each energy had a search for lower electronic states. rev-vdW-DF2's also tested for a magnet, and the other methods have spin only where it found one. Free molecules and solids were relaxed in rev-vdW-DF2 too, in cells and meshes of their own, and each method has one cutoff for them and the slab. Atoms count as bonded within 1.22 times the sum of their covalent radii plus 0.1 Å, and hollows of different stacking aren't told apart. Wavenumbers are with the slab held still, so by the reduced mass the stretch of a bond to one of its atoms is too low, by up to about half where that atom is much the lighter.", "search": "The learned potential PET-MAD relaxed 112 starts, which were made by docking it at random sites. It then tried 96 changes to the lowest. Another learned potential relaxed 144 more starts. DFT relaxed 5 of the proposed structures.", "known_errors": ["Against 9 binding energies of H, O and small molecules on Ru, Rh and Ir, derived from measurements, the mean absolute error was 0.33 eV (29% of the mean size) in rev-vdW-DF2, 0.49 (43%) in r²SCAN+rVV10, 0.33 (29%) in optB88-vdW and 0.29 (25%) in RPBE. In rev-vdW-DF2, all of them were too strong. RPBE's error is mostly that of NH₃ and two alkanes, which it binds too weakly or not at all. In rev-vdW-DF2, 7 differences between them of over 0.2 eV (0.61 on average) were 25% off, and 100% had the right sign. So rev-vdW-DF2 missed our pass mark (0.2 eV and 25%, with differences under 50% off and 85% right in sign). Trends between faces are barely tested. No measured case had a halogen, a precursor or a large ligand, or was on Mo or a compound.", "In all 26 whole reactions that were checked against tabulated enthalpies (of metal halides, carbonyls and RuO₄), all four methods put the way from the gaseous precursor to the film too far uphill, by a mean 1.6 to 1.9 eV a molecule (47% to 57% of the mean size). Their spread doesn't show this error, and how it's shared among the steps is unknown.", "A random 75 early fragments were searched again, about three times as hard and from another seed. In rev-vdW-DF2 that found a state over 0.1 eV lower (3% of a mean formation energy) in 6 of them, by at most 0.8 eV. The larger ones among them had had about 50 to 65 starts on PET-MAD, where later ones have 112."], "first_starts_that_became_something_else_on_PET-MAD": {"Ta(CH3)NCl* + Cl*": 55, "TaNCl2* + CH3*": 4, "Ta(CH3)N* + 2 Cl*": 2, "TaNCl* + CH3* + Cl*": 1, "others": 1}, "formation_energy_eV": {"reaction": "Ta(solid) + CH4(g) + 2 HCl(g) + NH3(g) → Ta(CH3)NCl2* + 3 H2(g)", "rev-vdW-DF2": -5.19, "r²SCAN+rVV10": -5.58, "optB88-vdW": -5.57, "RPBE": -3.69, "range": "1.89 eV, 38% of their mean size (0.39 eV without RPBE)", "signs": "agree"}, "in_rev-vdW-DF2": {"bonded": "Ta to 1 N and 2 Ta; Cl to 1 Ta (×2); N to 2 Ta", "bonds_to_the_slab_Å": {"Ta1–N(s)": [2.01], "Ta1–Ta(s)": [2.92, 3.24], "Cl6–Ta(s)": [2.55], "Cl7–Ta(s)": [2.6], "N8–Ta(s)": [2.1, 2.24]}, "own_bonds_Å": {"Ta1–C2": 2.19, "C2–H3": 1.1, "C2–H4": 1.1, "C2–H5": 1.11, "Ta1–Cl6": 2.75, "Ta1–Cl7": 2.42, "Ta1–N8": 1.86}, "bader_charge_e": -0.98, "bader_charges_e": {"Ta1": 2.22, "C2": -0.49, "H3": 0.01, "H4": 0.0, "H5": -0.0, "Cl6": -0.65, "Cl7": -0.62, "N8": -1.45}, "work_function_eV": {"clean": 4.28, "with_it": 4.39}, "d_band_centre_of_the_bonded_atoms_when_clean_eV": 0.86, "largest_move_of_a_slab_atom_Å": 0.14, "wavenumbers_cm-1": "57 63 83 88 115 145 151 165 178 195 234 283 314 407 487 524 542 833 1153 1367 1377 2900 2971 2992", "poses_and_their_eV_above_it_on_the_structures_mesh": [["Ta to 1 N and 2 Ta; Cl to 1 Ta (×2); N to 2 Ta", 0.0], ["Ta to 2 N and 4 Ta; Cl to 1 Ta; Cl to 2 Ta; N to 2 Ta", 0.05], ["Ta to 1 N and 2 Ta; Cl to 1 Ta; N to 2 Ta", 0.09], ["Ta to 2 N and 4 Ta; C to 1 Ta; Cl to 2 Ta; N to 2 Ta", 0.16], ["Ta to 1 N and 3 Ta; C to 1 Ta; Cl to 1 Ta; N to 2 Ta", 0.17]], "structure_Å": "Ta1 0.00 0.00 1.60; C2 0.40 0.40 3.71; H3 1.05 1.28 3.88; H4 0.87 -0.46 4.22; H5 -0.57 0.60 4.22; Cl6 2.75 0.08 1.70; Cl7 -1.81 -1.57 1.98; N8 -0.62 1.48 0.67; Ta(s) -0.04 0.52 -1.27; Ta(s) -1.29 -2.10 -0.50; N(s) 0.51 -1.16 0.04; Ta(s) 4.04 0.53 -0.45; Ta(s) -1.29 3.11 -0.48"}, "run_times": ["a search for a fragment's poses with the learned potential PET-MAD (104 atoms): 1,078 s on 16 vCPUs (Intel Xeon).", "relaxations with a learned potential, and not DFT (104 atoms): 31 s on one shared H100.", "rev-vdW-DF2 relaxation of a slab, 6 runs (96 to 104 atoms): 72 to 914 s each on 16 vCPUs (AMD EPYC, Intel Xeon).", "rev-vdW-DF2 single point on a slab, with a search for lower electronic states, 3 runs (96 to 104 atoms): 88 to 1,033 s each on 16 vCPUs (AMD EPYC, Intel Xeon).", "r²SCAN+rVV10 single point on a slab, with a search for lower electronic states, 2 runs (96 to 104 atoms): 280 to 384 s each on 16 vCPUs (AMD EPYC).", "optB88-vdW single point on a slab, with a search for lower electronic states, 2 runs (96 to 104 atoms): 127 to 424 s each on 16 vCPUs (Intel Xeon).", "RPBE single point on a slab, with a search for lower electronic states, 2 runs (96 to 104 atoms): 100 to 103 s each on 16 vCPUs (AMD EPYC, Intel Xeon).", "a run of the DFT code that needed more memory (104 atoms): 1,377 s on 16 vCPUs (Intel Xeon).", "rev-vdW-DF2 single point on a slab, with a search for lower electronic states (104 atoms): 429 s on 32 vCPUs (AMD EPYC).", "rev-vdW-DF2 force constants of an adsorbate by finite differences in the DFT code, 2 runs (104 atoms): 793 to 1,274 s each on 16 vCPUs (AMD EPYC, Intel Xeon)."]}